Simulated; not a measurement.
{"formula": "Ag5(PO4)Se", "space_group": "P4/nmm", "property": "surface energy and band edges", "of": {"face": "(1 0 0)", "termination": "2 Ag, with O at 0.23 Å beneath it as cut"}, "method": {"name": "r²SCAN on a slab, with HSE06 for the band edges that are marked so", "program": "dft", "known_error": "In our tests on ten faces, ionisation energies were on average 0.4 eV off in HSE06 and 0.8 in r²SCAN, and up to 1.1 and 1.7 too low (MgO), and seven faces' affinities 0.3 and 0.4 eV off on average, and up to 0.9 and 1.2; the surface energy is untested."}, "notes": ["The cut breaks 12.0 Ag–O (2.36 to 2.44 Å) and 8.0 Ag–Se (3.06 Å) bonds per nm², besides 4.0 Ag–Ag (2.91 Å) contacts, for the two new faces together.", "The slab is bare and stoichiometric. A learned potential (PET-OMat) chose its cut and starting positions, from which r²SCAN relaxed it, with its middle held. A reconstruction may have been missed.", "The remaining notes are on the crystal's structure and ground state.", "r²SCAN puts Cu's and Ag's filled d levels too high, so such a compound's gap is typically 0.8 to 1.5 eV too narrow, and can close."], "values": {"surface_energy_J_per_m2": 0.47, "ionisation_energy_eV": 5.12, "electron_affinity_eV": 4.51, "ionisation_energy_hse06_eV": 5.54, "electron_affinity_hse06_eV": 4.19, "gap_at_face_eV": 0.62, "tensile_surface_stress_averaged_over_directions_N_per_m": 0.5, "outer_atoms_move_out_from_slab_middle_A": {"Ag": -0.35}}, "structure": {"origin_choice": 2, "cell": {"a": 6.872, "c": 7.29}, "sites": [["Ag", "2c", 0.25, 0.25, 0.0308], ["Ag", "8j", 0.032, 0.032, 0.3053], ["P", "2a", 0.75, 0.25, 0], ["O", "8i", 0.25, 0.5656, 0.8775], ["Se", "2c", 0.25, 0.25, 0.5082]], "relaxed_in": "r²SCAN", "starting_structure": "a calculated one from the Materials Project", "slab": {"atoms": 66, "thickness_A": 20.6, "surface_cell": {"a": 6.87, "b": 7.29, "gamma": 90.0}}}, "ground_state": {"method": "r²SCAN", "program": "dft", "energy_above_hull_meV_per_atom": 0, "magnetic_order": "none"}, "run_times": {"this_property": ["The learned potential PET-OMat, first guess at the structure, which DFT may not use (22 atoms): 12 s on 4 vCPUs (AMD EPYC).", "The learned potential PET-OMat, screening and relaxations of candidate slabs, 3 runs (at most 128 atoms): from 1.7 min (1 face) to 19 min (13 faces) on 16 vCPUs, summing to 24 min.", "r²SCAN relaxation in a fixed cell, 6 runs (cell with vacuum): from 20 s (44 atoms, 16 k-points, 4 steps) to 79 s (66 atoms, 12 k-points, 5 steps) on 16 vCPUs (AMD EPYC), summing to 5.3 min.", "r²SCAN single point, 8 runs (cell with vacuum): from 10 s (44 atoms, 9 k-points) to 55 s (88 atoms, 15 k-points) on 16 vCPUs (AMD EPYC), summing to 4.2 min.", "r²SCAN single point, 4 runs: from 20 s (22 atoms, 100 k-points) to 36 s (22 atoms, 105 k-points) on 4 vCPUs (AMD EPYC), summing to 1.7 min.", "r²SCAN single point with band energies, 3 runs (cell with vacuum): from 36 s (66 atoms, 25 k-points, bands at 10 k-points) to 94 s (88 atoms, 15 k-points, bands at 14 k-points) on 16 vCPUs (AMD EPYC), summing to 3.2 min.", "r²SCAN single point with band energies (22 atoms, 54 k-points, bands at 1 k-point): 19 s on 4 vCPUs (AMD EPYC).", "HSE06 single point with band energies (22 atoms, 54 k-points, bands at 1 k-point): 59 s on 16 vCPUs (AMD EPYC).", "HSE06 single point, 3 runs (cell with vacuum): from 97 s (44 atoms, 9 k-points) to 4.8 min (66 atoms, 6 k-points) on 16 vCPUs (AMD EPYC), summing to 8.0 min.", "Together these used 12 vCPU-hours.", "These runs were for 3 cuts of its faces together."]}}